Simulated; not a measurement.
{"material": "amorphous Si₀.₉Al₀.₁O₁.₆₇N₀.₁₉ on InP", "family": "amorphous insulators on silicon, germanium and other cubic channels", "design": {"channel": "InP", "host": "Si", "guest": "Al", "share": 0.1, "nitrogen": 0.1}, "what": "one cell of amorphous Si₀.₉Al₀.₁O₁.₆₇N₀.₁₉", "formula": "Al4N8O68Si37", "method": "Quenched from the melt with the learned potential PET-MAD, which also gave the vibrations, and relaxed with its cell in r²SCAN (our DFT code). The gap with vibrations is from one snapshot, so its difference from the gap at rest is noisy. A gap is at Γ. It passes over one filled level for every 20 anions, and up to as many empty ones that are spread over fewer than ten atoms. The optical permittivity is from r²SCAN in VASP.", "check_against_measurements": {"summary": "This method failed its check, against internal photoemission from one group on 12 channels and photoemission from seven groups on silicon. Between channels, a change in the insulator's conduction edge over the channel's valence edge was 0.68 eV off (root mean square), where 0.5 was allowed and predicting no change gives 0.70. A change of insulator was 0.69 eV off for electrons, against 0.64, and 0.87 for holes, against 0.92. Without silica, both were about twice as far off as predicting no change. Against internal photoemission, the conduction edges of insulators other than silica lay 0.5 eV too low on silicon, on average, and 0.5 eV too high on germanium. Barriers for holes were 0.7 eV too high on average, and Al₂O₃'s and HfO₂'s on silicon 0.9 to 2.3 eV too high. Nine of the alloy channels weren't compared, SiGe among them. The channel's gap, which the barrier for electrons subtracts, is unchecked, as are the density, the permittivity and the bonds.", "properties": {}}, "caveats": ["By our own rule, a cell is partly crystallised if its cations' strongest Bragg peak is over half a perfect crystal's. Glassy ones have 0.15 to 0.4 of it, and some lie between.", "The hybrid's gaps of these glasses can miss those of real films by about 2 eV either way. Silica's is 9.9 eV against a measured 8.9 (Afanas'ev and Stesmans, 2000)."], "quench_ps": 13.8, "partly_crystallised": false, "density_g_cm3": 2.449, "optical_permittivity_zz": 2.378, "gap_ev": {"r2scan": 4.993, "hse06": 6.021, "dielectric_dependent_pbe0": 8.449, "dielectric_dependent_pbe0_with_vibrations": 7.902}, "cations": {"Al": {"anions_around": 4.0, "median_bond_angstrom": 1.745}, "Si": {"anions_around": 4.054, "median_bond_angstrom": 1.63}}, "largest_force_left_ev_angstrom": 0.034, "structure_from_learned_potential": {"lattice_angstrom": [[11.68, 0.0, 0.0], [0.0, 11.68, 0.0], [0.0, 0.0, 11.68]], "sites_fractional": [["O", 0.5383, 0.9391, 0.5846], ["Si", 0.4654, 0.6212, 0.2486], ["O", 0.3691, 0.5041, 0.9879], ["O", 0.8018, 0.6237, 0.1841], ["Si", 0.8286, 0.6455, 0.3172], ["O", 0.1266, 0.5147, 0.3218], ["Si", 0.694, 0.6037, 0.8958], ["O", 0.0217, 0.7561, 0.1861], ["O", 0.5704, 0.9758, 0.212], ["Al", 0.1717, 0.9979, 0.4016], ["O", 0.3247, 0.6043, 0.7249], ["O", 0.28, 0.9325, 0.3214], ["N", 0.5392, 0.55, 0.3605], ["O", 0.9067, 0.2918, 0.0267], ["O", 0.7151, 0.6887, 0.3813], ["O", 0.8935, 0.5282, 0.6395], ["O", 0.2278, 0.0627, 0.0238], ["O", 0.578, 0.3098, 0.3161], ["Si", 0.6403, 0.2909, 0.5965], ["Si", 0.7584, 0.5032, 0.6561], ["O", 0.0383, 0.6672, 0.5261], ["O", 0.2918, 0.2287, 0.5127], ["O", 0.9111, 0.7555, 0.3588], ["O", 0.3723, 0.7145, 0.9166], ["O", 0.1145, 0.5272, 0.6906], ["Si", 0.8243, 0.5121, 0.1033], ["Si", 0.4486, 0.6177, 0.9847], ["O", 0.7246, 0.575, 0.766], ["Si", 0.4896, 0.0385, 0.1081], ["Al", 0.281, 0.1816, 0.0965], ["O", 0.8993, 0.5352, 0.3599], ["Si", 0.7495, 0.8407, 0.9941], ["O", 0.3747, 0.3868, 0.3848], ["Al", 0.7185, 0.005, 0.2269], ["Si", 0.9071, 0.0028, 0.1007], ["O", 0.8022, 0.9736, 0.7116], ["N", 0.9931, 0.3332, 0.2806], ["Si", 0.1198, 0.7403, 0.0914], ["O", 0.1706, 0.2213, 0.187], ["Si", 0.9902, 0.7851, 0.4734], ["O", 0.9619, 0.5147, 0.0749], ["O", 0.3466, 0.5486, 0.2432], ["O", 0.2782, 0.4012, 0.8026], ["Si", 0.4684, 0.8193, 0.583], ["O", 0.7496, 0.7268, 0.9173], ["Si", 0.6359, 0.2015, 0.3862], ["O", 0.5701, 0.1088, 0.0122], ["Si", 0.0238, 0.1467, 0.7177], ["N", 0.5135, 0.3553, 0.5412], ["Si", 0.9137, 0.1886, 0.9327], ["Si", 0.2204, 0.5923, 0.2661], ["O", 0.0882, 0.114, 0.3669], ["O", 0.3631, 0.8118, 0.4924], ["O", 0.0613, 0.8786, 0.3859], ["N", 0.639, 0.1525, 0.663], ["Si", 0.0819, 0.7916, 0.8577], ["Si", 0.2644, 0.125, 0.6003], ["O", 0.4165, 0.8026, 0.71], ["O", 0.1974, 0.7767, 0.7818], ["O", 0.0963, 0.9059, 0.9328], ["O", 0.768, 0.0655, 0.0873], ["O", 0.7185, 0.3723, 0.6784], ["Si", 0.0799, 0.5503, 0.0174], ["O", 0.8924, 0.1701, 0.6629], ["O", 0.1501, 0.4466, 0.9706], ["N", 0.8632, 0.9444, 0.236], ["O", 0.9657, 0.0789, 0.9972], ["Si", 0.2831, 0.4052, 0.9416], ["O", 0.4484, 0.7626, 0.2911], ["O", 0.9392, 0.1605, 0.1959], ["Si", 0.0106, 0.4495, 0.3626], ["Si", 0.694, 0.0715, 0.9641], ["Si", 0.9793, 0.8687, 0.2587], ["N", 0.0762, 0.6849, 0.9617], ["O", 0.7154, 0.1266, 0.3088], ["O", 0.0357, 0.4354, 0.4986], ["O", 0.6854, 0.9406, 0.9186], ["O", 0.8005, 0.3954, 0.1763], ["O", 0.1676, 0.6098, 0.1308], ["Si", 0.3639, 0.3448, 0.5171], ["Si", 0.6192, 0.6267, 0.4602], ["Si", 0.7745, 0.1139, 0.7232], ["Si", 0.0208, 0.5395, 0.5896], ["O", 0.93, 0.862, 0.5678], ["O", 0.2165, 0.8362, 0.0965], ["O", 0.3098, 0.2875, 0.9979], ["O", 0.0519, 0.9646, 0.1528], ["O", 0.8782, 0.8839, 0.0204], ["N", 0.7802, 0.15, 0.8705], ["O", 0.6792, 0.8225, 0.1108], ["O", 0.7514, 0.5161, 0.9879], ["O", 0.0246, 0.0071, 0.7218], ["O", 0.2325, 0.7138, 0.3304], ["O", 0.968, 0.8034, 0.7777], ["Si", 0.2498, 0.4916, 0.7027], ["Si", 0.155, 0.9555, 0.048], ["Al", 0.531, 0.8233, 0.1391], ["Si", 0.9267, 0.9123, 0.6989], ["O", 0.5575, 0.5935, 0.9024], ["O", 0.4456, 0.9164, 0.0582], ["O", 0.5398, 0.1258, 0.4594], ["O", 0.7148, 0.269, 0.4809], ["N", 0.4982, 0.6617, 0.1143], ["O", 0.5552, 0.7183, 0.5408], ["O", 0.2894, 0.4391, 0.5834], ["Si", 0.0627, 0.2007, 0.2654], ["Si", 0.5265, 0.0779, 0.5918], ["O", 0.2194, 0.0114, 0.5396], ["O", 0.0089, 0.2185, 0.8362], ["Si", 0.9002, 0.2963, 0.1683], ["Si", 0.331, 0.8121, 0.3582], ["Si", 0.3281, 0.728, 0.7859], ["Si", 0.5127, 0.4051, 0.3923], ["O", 0.1537, 0.1765, 0.6742], ["O", 0.6899, 0.5414, 0.5421], ["O", 0.3978, 0.1031, 0.6487], ["O", 0.404, 0.1292, 0.1602]]}, "structure_after_r2scan": {"lattice_angstrom": [[11.426, 0.021, -0.254], [0.021, 11.824, 0.095], [-0.254, 0.095, 11.784]], "sites_fractional": [["O", 0.5352, 0.9379, 0.5849], ["Si", 0.4608, 0.6286, 0.2538], ["O", 0.3805, 0.5028, 0.9972], ["O", 0.7973, 0.6216, 0.1862], ["Si", 0.8239, 0.6422, 0.3191], ["O", 0.1225, 0.5163, 0.3278], ["Si", 0.694, 0.6125, 0.8871], ["O", 0.0189, 0.7557, 0.1874], ["O", 0.5836, 0.9631, 0.19], ["Al", 0.1702, 0.9953, 0.4066], ["O", 0.3291, 0.6019, 0.7306], ["O", 0.2766, 0.9296, 0.3281], ["N", 0.5351, 0.551, 0.365], ["O", 0.9158, 0.292, 0.0226], ["O", 0.7119, 0.6875, 0.3826], ["O", 0.8945, 0.5283, 0.6487], ["O", 0.2276, 0.0655, 0.0369], ["O", 0.5582, 0.3137, 0.3164], ["Si", 0.6431, 0.2873, 0.5908], ["Si", 0.7577, 0.4977, 0.6584], ["O", 0.0352, 0.6647, 0.5308], ["O", 0.2867, 0.2292, 0.5099], ["O", 0.9096, 0.7517, 0.3573], ["O", 0.3629, 0.7133, 0.9216], ["O", 0.1177, 0.5235, 0.6964], ["Si", 0.8237, 0.5167, 0.1029], ["Si", 0.4489, 0.6221, 0.9914], ["O", 0.7103, 0.5603, 0.765], ["Si", 0.4918, 0.0363, 0.0943], ["Al", 0.2833, 0.1816, 0.1101], ["O", 0.8928, 0.5304, 0.3636], ["Si", 0.752, 0.8399, 0.9687], ["O", 0.3595, 0.3981, 0.3932], ["Al", 0.7244, 0.0178, 0.2214], ["Si", 0.9079, 0.996, 0.0942], ["O", 0.8052, 0.9767, 0.7051], ["N", 0.9954, 0.3341, 0.2837], ["Si", 0.1175, 0.7431, 0.095], ["O", 0.1781, 0.2147, 0.2055], ["Si", 0.9885, 0.7824, 0.4747], ["O", 0.9634, 0.5177, 0.0781], ["O", 0.3429, 0.5519, 0.2441], ["O", 0.2849, 0.4008, 0.8164], ["Si", 0.4685, 0.8165, 0.588], ["O", 0.7585, 0.7336, 0.8842], ["Si", 0.6241, 0.2041, 0.3803], ["O", 0.5676, 0.1073, 0.9982], ["Si", 0.0301, 0.145, 0.7193], ["N", 0.5125, 0.3523, 0.539], ["Si", 0.9212, 0.1879, 0.9326], ["Si", 0.2159, 0.5927, 0.2723], ["O", 0.0807, 0.1089, 0.3732], ["O", 0.3546, 0.8066, 0.5015], ["O", 0.0603, 0.8752, 0.389], ["N", 0.6423, 0.1509, 0.6565], ["Si", 0.0855, 0.7946, 0.8588], ["Si", 0.2656, 0.1265, 0.5996], ["O", 0.4222, 0.7972, 0.7151], ["O", 0.1955, 0.7751, 0.7784], ["O", 0.1066, 0.9076, 0.9321], ["O", 0.7696, 0.0639, 0.0783], ["O", 0.7272, 0.365, 0.6721], ["Si", 0.0801, 0.5566, 0.02], ["O", 0.8962, 0.1722, 0.6627], ["O", 0.1528, 0.4573, 0.9726], ["N", 0.8626, 0.9431, 0.2289], ["O", 0.9709, 0.0782, 0.0011], ["Si", 0.2868, 0.4084, 0.9537], ["O", 0.4426, 0.7585, 0.3062], ["O", 0.9382, 0.166, 0.1967], ["Si", 0.0086, 0.4474, 0.3678], ["Si", 0.6943, 0.0729, 0.9533], ["Si", 0.9799, 0.8657, 0.2591], ["N", 0.0745, 0.6907, 0.9641], ["O", 0.6996, 0.1362, 0.296], ["O", 0.0344, 0.4354, 0.5046], ["O", 0.6853, 0.9465, 0.9022], ["O", 0.8007, 0.395, 0.1649], ["O", 0.1636, 0.6125, 0.1358], ["Si", 0.3592, 0.3446, 0.5213], ["Si", 0.617, 0.6277, 0.4631], ["Si", 0.7791, 0.1143, 0.7202], ["Si", 0.0204, 0.5375, 0.5942], ["O", 0.9307, 0.8614, 0.5648], ["O", 0.219, 0.8349, 0.1047], ["O", 0.3059, 0.2932, 0.0177], ["O", 0.0529, 0.9598, 0.153], ["O", 0.8807, 0.8835, 0.0109], ["N", 0.7845, 0.1504, 0.8658], ["O", 0.6773, 0.802, 0.0726], ["O", 0.7529, 0.53, 0.9847], ["O", 0.0319, 0.007, 0.7167], ["O", 0.2248, 0.7118, 0.3362], ["O", 0.9675, 0.8088, 0.7777], ["Si", 0.2555, 0.4879, 0.713], ["Si", 0.1589, 0.9548, 0.0524], ["Al", 0.5376, 0.8247, 0.1157], ["Si", 0.9305, 0.9142, 0.6931], ["O", 0.5568, 0.6146, 0.9072], ["O", 0.4409, 0.9194, 0.0428], ["O", 0.5353, 0.1223, 0.4545], ["O", 0.7115, 0.2655, 0.4744], ["N", 0.4924, 0.6702, 0.1216], ["O", 0.5581, 0.7194, 0.544], ["O", 0.2921, 0.4301, 0.5991], ["Si", 0.0625, 0.2001, 0.2736], ["Si", 0.5274, 0.0757, 0.5873], ["O", 0.2209, 0.012, 0.5436], ["O", 0.019, 0.2105, 0.8391], ["Si", 0.9055, 0.2998, 0.1629], ["Si", 0.3262, 0.808, 0.3657], ["Si", 0.3289, 0.7254, 0.7871], ["Si", 0.5021, 0.4094, 0.395], ["O", 0.1595, 0.177, 0.6759], ["O", 0.6896, 0.5392, 0.5429], ["O", 0.4032, 0.1067, 0.6472], ["O", 0.4173, 0.1251, 0.1596]]}, "run_times": ["r²SCAN and HSE06 on the channel's crystal in our DFT code (8 atoms): 28 s on 16 vCPUs (AMD EPYC).", "melt, quench and vibrations of the glass with PET-MAD, 6 runs (117 atoms): 2,857 to 3,039 s each on 4 vCPUs (AMD EPYC).", "r²SCAN relaxation of the glass in our DFT code, 6 runs (117 atoms): 100 to 266 s each on 16 vCPUs (AMD EPYC, Intel Xeon).", "levels of the glass in our DFT code, once with HSE06 and twice with dielectric-dependent PBE0, 6 runs (117 atoms): 205 to 927 s each on 16 vCPUs (AMD EPYC, Intel Xeon).", "melt and quench of the insulator on the channel with PET-MAD, 10 runs (265 atoms): 880 to 2,311 s each on 16 vCPUs (AMD EPYC, Intel Xeon).", "r²SCAN relaxation of the stack in our DFT code, 10 runs (265 atoms): 203 to 427 s each on 16 vCPUs (AMD EPYC, Intel Xeon)."]}